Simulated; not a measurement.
{"material": "amorphous Zr₀.₆Ca₀.₄O₁.₆ on InGaP₂", "family": "amorphous insulators on silicon, germanium and other cubic channels", "design": {"channel": "InGaP2", "host": "Zr", "guest": "Ca", "share": 0.4, "nitrogen": 0}, "what": "one periodic stack of amorphous Zr₀.₆Ca₀.₄O₁.₆ and InGaP₂(001), with two interfaces", "formula": "Ca20Ga24In24Zr30O92P40", "method": "A stack is periodic, with two abrupt interfaces on InGaP₂(001), and has no native oxide, interlayer, hydrogen or fixed charge. Both of the channel's faces end in Ga and In. The insulator has just enough extra anions to take the electrons of the faces' cut bonds. The channel is an unstrained, ordered cell of eight atoms, and not a random alloy. The insulator was melted and quenched between the faces by the learned potential PET-MAD, with every mass set to 25 u, under restraints that keep the channel whole, its back bonds free of anions, the anions apart and the film unpolarised. Then r²SCAN relaxed it for up to about eight steps at one k-point, with the channel's inner planes held, and lined up the two sides by the potentials at their atoms. The insulator's edges are medians over 6 cells of the glass alone, which PET-MAD quenched and r²SCAN relaxed. They are from PBE0 with 1/ε∞ of exact exchange, in one snapshot of PET-MAD's zero-point and 300 K vibrations. The channel's edges are HSE06's at r²SCAN's lattice, with the valence edge raised as spin–orbit coupling raises r²SCAN's. The code is our DFT code, but for the channel's lattice and spin–orbit shift and the glass's ε∞, which are VASP's.", "check_against_measurements": {"summary": "This method failed its check, against internal photoemission from one group on 12 channels and photoemission from seven groups on silicon. Between channels, a change in the insulator's conduction edge over the channel's valence edge was 0.68 eV off (root mean square), where 0.5 was allowed and predicting no change gives 0.70. A change of insulator was 0.69 eV off for electrons, against 0.64, and 0.87 for holes, against 0.92. Without silica, both were about twice as far off as predicting no change. Against internal photoemission, the conduction edges of insulators other than silica lay 0.5 eV too low on silicon, on average, and 0.5 eV too high on germanium. Barriers for holes were 0.7 eV too high on average, and Al₂O₃'s and HfO₂'s on silicon 0.9 to 2.3 eV too high. Nine of the alloy channels weren't compared, SiGe among them. The channel's gap, which the barrier for electrons subtracts, is unchecked, as are the density, the permittivity and the bonds.", "properties": {}}, "caveats": ["The potential feels no long-range field, and it sets where the ions near the interface end up, and so the interface's dipole. Melting eight pairs again in r²SCAN moved their mean barriers by up to 0.7 eV, and the standard errors leave that out.", "A stack has a gap if r²SCAN gives it over 0.3 eV at its one k-point. The others are averaged in, and the mean is unsound if they are the majority.", "By our own rule, a cell is partly crystallised if its cations' strongest Bragg peak is over half a perfect crystal's. Glassy ones have 0.15 to 0.4 of it, and some lie between.", "The hybrid's gaps of these glasses can miss those of real films by about 2 eV either way. Silica's is 9.9 eV against a measured 8.9 (Afanas'ev and Stesmans, 2000)."], "this_stack": {"electron_barrier_ev": 2.042, "hole_barrier_ev": 2.012, "r2scan_gap_at_one_k_point_ev": 2.063}, "mean_of_all_stacks": {"electron_barrier_ev": 1.69, "hole_barrier_ev": 2.365, "percent_with_a_gap": 100.0}, "partly_crystallised": false, "strongest_bragg_peak_of_the_cations": 0.227, "mean_atom_of_the_channel_faces": {"bonds_to_insulator_anions": 2.062, "bonds_to_insulator_cations": 0.125, "bonds_along_the_face": 0.0, "share_with_under_four_bonds": 0.0}, "largest_force_left_ev_angstrom": 0.313, "quench_ps": 13.8, "structure_from_learned_potential": {"lattice_angstrom": [[11.355, 0.0, 0.0], [0.0, 11.355, 0.0], [0.0, 0.0, 33.654]], "sites_fractional": [["Ga", 0.0148, 0.0033, 0.4183], ["In", 0.2331, 0.2156, 0.4175], ["Ga", 0.0295, 0.5246, 0.4218], ["In", 0.2777, 0.7584, 0.4266], ["Ga", 0.5103, 0.9979, 0.4171], ["In", 0.7298, 0.2107, 0.4262], ["Ga", 0.5197, 0.5143, 0.4186], ["In", 0.7633, 0.7315, 0.4346], ["P", 0.1248, 0.378, 0.3804], ["P", 0.3904, 0.1226, 0.3768], ["P", 0.1297, 0.8704, 0.38], ["P", 0.3925, 0.6294, 0.3791], ["P", 0.6219, 0.3677, 0.383], ["P", 0.8874, 0.1259, 0.3805], ["P", 0.6356, 0.8661, 0.3837], ["P", 0.8901, 0.6257, 0.3825], ["Ga", 0.9997, 0.2532, 0.338], ["In", 0.2512, 0.9992, 0.336], ["Ga", 0.0047, 0.7526, 0.3388], ["In", 0.2555, 0.5041, 0.337], ["Ga", 0.5021, 0.2544, 0.3375], ["In", 0.7534, 0.9995, 0.338], ["Ga", 0.5087, 0.7554, 0.3385], ["In", 0.7523, 0.4994, 0.3392], ["P", 0.1144, 0.125, 0.2952], ["P", 0.3856, 0.375, 0.2952], ["P", 0.1144, 0.625, 0.2952], ["P", 0.3856, 0.875, 0.2952], ["P", 0.6144, 0.125, 0.2952], ["P", 0.8856, 0.375, 0.2952], ["P", 0.6144, 0.625, 0.2952], ["P", 0.8856, 0.875, 0.2952], ["Ga", 0.0, 0.0, 0.253], ["In", 0.25, 0.25, 0.253], ["Ga", 0.0, 0.5, 0.253], ["In", 0.25, 0.75, 0.253], ["Ga", 0.5, 0.0, 0.253], ["In", 0.75, 0.25, 0.253], ["Ga", 0.5, 0.5, 0.253], ["In", 0.75, 0.75, 0.253], ["P", 0.1144, 0.375, 0.2109], ["P", 0.3856, 0.125, 0.2109], ["P", 0.1144, 0.875, 0.2109], ["P", 0.3856, 0.625, 0.2109], ["P", 0.6144, 0.375, 0.2109], ["P", 0.8856, 0.125, 0.2109], ["P", 0.6144, 0.875, 0.2109], ["P", 0.8856, 0.625, 0.2109], ["Ga", 0.0, 0.25, 0.1687], ["In", 0.25, 0.0, 0.1687], ["Ga", 0.0, 0.75, 0.1687], ["In", 0.25, 0.5, 0.1687], ["Ga", 0.5, 0.25, 0.1687], ["In", 0.75, 0.0, 0.1687], ["Ga", 0.5, 0.75, 0.1687], ["In", 0.75, 0.5, 0.1687], ["P", 0.1144, 0.125, 0.1265], ["P", 0.3856, 0.375, 0.1265], ["P", 0.1144, 0.625, 0.1265], ["P", 0.3856, 0.875, 0.1265], ["P", 0.6144, 0.125, 0.1265], ["P", 0.8856, 0.375, 0.1265], ["P", 0.6144, 0.625, 0.1265], ["P", 0.8856, 0.875, 0.1265], ["Ga", 0.0012, 0.0012, 0.0852], ["In", 0.2491, 0.2464, 0.0822], ["Ga", 0.9983, 0.5048, 0.081], ["In", 0.2498, 0.7475, 0.0817], ["Ga", 0.4969, 0.002, 0.0849], ["In", 0.7461, 0.2554, 0.0864], ["Ga", 0.4979, 0.5034, 0.0847], ["In", 0.747, 0.7516, 0.0824], ["P", 0.1104, 0.3709, 0.0368], ["P", 0.3892, 0.121, 0.0388], ["P", 0.1142, 0.884, 0.041], ["P", 0.3873, 0.6178, 0.0384], ["P", 0.6153, 0.3811, 0.0448], ["P", 0.8794, 0.1274, 0.0466], ["P", 0.6019, 0.8765, 0.0418], ["P", 0.8778, 0.6321, 0.0347], ["Ga", 0.9616, 0.2621, 0.0008], ["In", 0.2773, 0.9751, 0.996], ["Ga", 0.9733, 0.788, 0.9985], ["In", 0.2845, 0.4538, 0.9988], ["Ga", 0.5213, 0.245, 0.0013], ["In", 0.7333, 0.014, 0.0052], ["Ga", 0.4855, 0.7629, 0.9956], ["In", 0.737, 0.4957, 0.9955], ["O", 0.1909, 0.0383, 0.5646], ["Zr", 0.2415, 0.6503, 0.5509], ["Zr", 0.5071, 0.7686, 0.5833], ["Ca", 0.887, 0.0804, 0.6647], ["O", 0.0979, 0.6685, 0.8761], ["O", 0.4307, 0.8634, 0.7867], ["O", 0.0287, 0.5206, 0.6924], ["O", 0.8577, 0.3663, 0.977], ["Ca", 0.0645, 0.0215, 0.8337], ["Ca", 0.2447, 0.4377, 0.4808], ["O", 0.0335, 0.4317, 0.4669], ["O", 0.0683, 0.2086, 0.5248], ["O", 0.062, 0.3658, 0.6171], ["O", 0.9852, 0.4587, 0.7787], ["O", 0.0497, 0.7997, 0.9485], ["Ca", 0.1365, 0.8698, 0.5922], ["O", 0.5129, 0.5733, 0.7727], ["O", 0.7658, 0.4359, 0.7191], ["O", 0.4236, 0.6415, 0.8979], ["O", 0.6323, 0.652, 0.6808], ["O", 0.193, 0.9131, 0.4902], ["O", 0.6399, 0.1557, 0.9758], ["O", 0.9624, 0.0417, 0.7309], ["O", 0.2378, 0.4101, 0.6773], ["Zr", 0.4845, 0.5605, 0.6734], ["O", 0.2945, 0.215, 0.6088], ["Zr", 0.9435, 0.7517, 0.8972], ["O", 0.9547, 0.2176, 0.8154], ["O", 0.9321, 0.762, 0.8325], ["Ca", 0.2461, 0.7997, 0.9105], ["O", 0.891, 0.2989, 0.6665], ["O", 0.8639, 0.5502, 0.8412], ["Ca", 0.2054, 0.5729, 0.729], ["O", 0.8975, 0.173, 0.5986], ["Zr", 0.5884, 0.9983, 0.6628], ["O", 0.0615, 0.4241, 0.848], ["Ca", 0.8064, 0.1461, 0.7673], ["O", 0.466, 0.3913, 0.8745], ["O", 0.8886, 0.6248, 0.616], ["O", 0.9648, 0.1649, 0.955], ["O", 0.3826, 0.0514, 0.525], ["O", 0.8124, 0.2629, 0.4766], ["O", 0.1807, 0.1533, 0.7948], ["O", 0.4868, 0.1276, 0.6412], ["O", 0.2877, 0.236, 0.4776], ["O", 0.7623, 0.7536, 0.8875], ["Ca", 0.7552, 0.53, 0.8989], ["Zr", 0.3653, 0.0586, 0.5976], ["O", 0.1046, 0.1561, 0.6724], ["O", 0.2135, 0.8917, 0.8456], ["O", 0.9186, 0.6005, 0.9258], ["Zr", 0.0165, 0.9957, 0.9442], ["O", 0.2678, 0.496, 0.9396], ["O", 0.319, 0.1605, 0.7284], ["O", 0.4215, 0.7074, 0.6341], ["O", 0.8802, 0.6984, 0.6939], ["Ca", 0.3776, 0.2655, 0.6732], ["Zr", 0.3615, 0.2194, 0.7825], ["Ca", 0.0997, 0.1746, 0.5982], ["O", 0.5308, 0.7888, 0.5199], ["O", 0.2825, 0.9429, 0.6356], ["O", 0.5872, 0.1108, 0.4478], ["O", 0.9743, 0.9525, 0.8906], ["Zr", 0.4494, 0.4731, 0.9237], ["Zr", 0.6215, 0.4482, 0.7579], ["O", 0.748, 0.6067, 0.7705], ["Zr", 0.5124, 0.6122, 0.5004], ["Zr", 0.8665, 0.3719, 0.8311], ["Ca", 0.4056, 0.5242, 0.8251], ["Ca", 0.086, 0.5, 0.9112], ["Ca", 0.4809, 0.2124, 0.4962], ["O", 0.8929, 0.4187, 0.549], ["O", 0.4228, 0.3458, 0.9725], ["O", 0.0798, 0.2797, 0.738], ["Ca", 0.0096, 0.8383, 0.7232], ["O", 0.1736, 0.6505, 0.6077], ["O", 0.1896, 0.0027, 0.943], ["O", 0.9455, 0.9051, 0.4542], ["O", 0.8769, 0.9162, 0.9788], ["O", 0.1131, 0.1047, 0.446], ["O", 0.114, 0.654, 0.4455], ["Ca", 0.6887, 0.3099, 0.6743], ["O", 0.2188, 0.484, 0.5417], ["O", 0.5177, 0.9345, 0.6035], ["O", 0.406, 0.8994, 0.4449], ["O", 0.5323, 0.8965, 0.8739], ["O", 0.5305, 0.4095, 0.7032], ["O", 0.6199, 0.622, 0.8531], ["Ca", 0.256, 0.4213, 0.6062], ["Zr", 0.7553, 0.7025, 0.8225], ["Zr", 0.1037, 0.3212, 0.7975], ["O", 0.0085, 0.6768, 0.7627], ["O", 0.1703, 0.7405, 0.6901], ["O", 0.2231, 0.654, 0.7979], ["Zr", 0.888, 0.5573, 0.7339], ["O", 0.6684, 0.8363, 0.7964], ["O", 0.5061, 0.3246, 0.7827], ["Zr", 0.3731, 0.8786, 0.5054], ["O", 0.3257, 0.6947, 0.4892], ["O", 0.8675, 0.7001, 0.4865], ["O", 0.4409, 0.4731, 0.4655], ["O", 0.4803, 0.8933, 0.6952], ["Zr", 0.262, 0.8312, 0.7951], ["O", 0.7054, 0.39, 0.6111], ["O", 0.6227, 0.4817, 0.9452], ["O", 0.6415, 0.5331, 0.5298], ["O", 0.0844, 0.7391, 0.5371], ["O", 0.4428, 0.1112, 0.8197], ["O", 0.3277, 0.8184, 0.5617], ["O", 0.5926, 0.733, 0.9567], ["O", 0.0019, 0.8349, 0.6413], ["Zr", 0.5639, 0.4427, 0.5775], ["Zr", 0.0702, 0.3427, 0.6791], ["Zr", 0.0392, 0.6137, 0.8187], ["O", 0.1688, 0.9298, 0.7558], ["Zr", 0.5546, 0.9644, 0.8201], ["O", 0.7368, 0.8997, 0.6504], ["Ca", 0.8184, 0.6109, 0.5505], ["O", 0.2719, 0.3769, 0.7945], ["O", 0.6121, 0.6278, 0.4468], ["O", 0.7689, 0.3316, 0.8781], ["Zr", 0.1339, 0.1063, 0.7311], ["Zr", 0.0298, 0.7746, 0.4823], ["O", 0.4519, 0.454, 0.6261], ["O", 0.3614, 0.8338, 0.9697], ["Zr", 0.0373, 0.6661, 0.6483], ["O", 0.3827, 0.6584, 0.7091], ["Ca", 0.5542, 0.7497, 0.7461], ["Ca", 0.7787, 0.2378, 0.9356], ["Zr", 0.9484, 0.3235, 0.504], ["Zr", 0.7632, 0.7265, 0.6471], ["Zr", 0.5743, 0.7436, 0.8979], ["Ca", 0.5954, 0.255, 0.8386], ["O", 0.7367, 0.3393, 0.7936], ["O", 0.4336, 0.5972, 0.5575], ["O", 0.5048, 0.312, 0.5505], ["O", 0.6817, 0.0837, 0.8144], ["Zr", 0.3335, 0.8076, 0.6728], ["O", 0.6979, 0.1126, 0.6919], ["Zr", 0.8809, 0.3396, 0.6062], ["Zr", 0.1935, 0.0939, 0.5057], ["O", 0.6641, 0.6956, 0.5954]]}, "structure_after_r2scan": {"lattice_angstrom": [[11.355, 0.0, 0.0], [0.0, 11.355, 0.0], [0.0, 0.0, 33.654]], "sites_fractional": [["Ga", 0.0064, 0.0023, 0.4177], ["In", 0.2289, 0.2096, 0.4172], ["Ga", 0.0224, 0.5234, 0.4213], ["In", 0.2681, 0.7573, 0.4273], ["Ga", 0.5022, 0.9957, 0.4184], ["In", 0.7193, 0.2076, 0.4268], ["Ga", 0.512, 0.5156, 0.4196], ["In", 0.7537, 0.7319, 0.4342], ["P", 0.1225, 0.3764, 0.3808], ["P", 0.3878, 0.1208, 0.3763], ["P", 0.1242, 0.8698, 0.3799], ["P", 0.3878, 0.6319, 0.3794], ["P", 0.6155, 0.3676, 0.3837], ["P", 0.8814, 0.1285, 0.3806], ["P", 0.6294, 0.8658, 0.3842], ["P", 0.8838, 0.6266, 0.3822], ["Ga", 0.9983, 0.2529, 0.3382], ["In", 0.2486, 0.9964, 0.336], ["Ga", 0.0018, 0.7505, 0.3386], ["In", 0.2541, 0.5027, 0.3374], ["Ga", 0.5005, 0.2535, 0.3374], ["In", 0.7508, 0.9977, 0.3385], ["Ga", 0.5061, 0.7542, 0.3385], ["In", 0.7491, 0.4968, 0.3396], ["P", 0.1144, 0.125, 0.2952], ["P", 0.3856, 0.375, 0.2952], ["P", 0.1144, 0.625, 0.2952], ["P", 0.3856, 0.875, 0.2952], ["P", 0.6144, 0.125, 0.2952], ["P", 0.8856, 0.375, 0.2952], ["P", 0.6144, 0.625, 0.2952], ["P", 0.8856, 0.875, 0.2952], ["Ga", 0.0, 0.0, 0.253], ["In", 0.25, 0.25, 0.253], ["Ga", 0.0, 0.5, 0.253], ["In", 0.25, 0.75, 0.253], ["Ga", 0.5, 0.0, 0.253], ["In", 0.75, 0.25, 0.253], ["Ga", 0.5, 0.5, 0.253], ["In", 0.75, 0.75, 0.253], ["P", 0.1144, 0.375, 0.2109], ["P", 0.3856, 0.125, 0.2109], ["P", 0.1144, 0.875, 0.2109], ["P", 0.3856, 0.625, 0.2109], ["P", 0.6144, 0.375, 0.2109], ["P", 0.8856, 0.125, 0.2109], ["P", 0.6144, 0.875, 0.2109], ["P", 0.8856, 0.625, 0.2109], ["Ga", 0.0, 0.25, 0.1687], ["In", 0.25, 0.0, 0.1687], ["Ga", 0.0, 0.75, 0.1687], ["In", 0.25, 0.5, 0.1687], ["Ga", 0.5, 0.25, 0.1687], ["In", 0.75, 0.0, 0.1687], ["Ga", 0.5, 0.75, 0.1687], ["In", 0.75, 0.5, 0.1687], ["P", 0.1144, 0.125, 0.1265], ["P", 0.3856, 0.375, 0.1265], ["P", 0.1144, 0.625, 0.1265], ["P", 0.3856, 0.875, 0.1265], ["P", 0.6144, 0.125, 0.1265], ["P", 0.8856, 0.375, 0.1265], ["P", 0.6144, 0.625, 0.1265], ["P", 0.8856, 0.875, 0.1265], ["Ga", 0.0003, 0.0016, 0.0852], ["In", 0.2467, 0.2492, 0.082], ["Ga", 0.9973, 0.5055, 0.0808], ["In", 0.2494, 0.748, 0.082], ["Ga", 0.4954, 0.005, 0.0852], ["In", 0.7453, 0.2562, 0.0862], ["Ga", 0.4969, 0.5039, 0.0848], ["In", 0.7474, 0.7524, 0.0825], ["P", 0.1075, 0.3718, 0.0362], ["P", 0.3872, 0.1244, 0.0391], ["P", 0.1119, 0.8822, 0.0418], ["P", 0.389, 0.6209, 0.0389], ["P", 0.6128, 0.3817, 0.0447], ["P", 0.8789, 0.1283, 0.0465], ["P", 0.6028, 0.881, 0.0432], ["P", 0.8779, 0.6339, 0.0344], ["Ga", 0.9563, 0.2626, 0.9999], ["In", 0.2718, 0.9778, 0.9976], ["Ga", 0.9709, 0.7916, 0.9977], ["In", 0.2786, 0.4637, 0.9988], ["Ga", 0.515, 0.2507, 0.0005], ["In", 0.7317, 0.0171, 0.0046], ["Ga", 0.4877, 0.7691, 0.9971], ["In", 0.7353, 0.4983, 0.996], ["O", 0.1643, 0.0363, 0.5646], ["Zr", 0.2254, 0.6458, 0.5486], ["Zr", 0.4862, 0.7713, 0.5862], ["Ca", 0.8554, 0.1037, 0.654], ["O", 0.0972, 0.6634, 0.8744], ["O", 0.4256, 0.8663, 0.7875], ["O", 0.0067, 0.5125, 0.692], ["O", 0.8535, 0.3686, 0.9768], ["Ca", 0.0206, 0.003, 0.8224], ["Ca", 0.2351, 0.4254, 0.48], ["O", 0.0211, 0.4303, 0.4661], ["O", 0.0586, 0.2144, 0.5226], ["O", 0.0444, 0.3807, 0.6175], ["O", 0.9769, 0.4659, 0.7783], ["O", 0.0512, 0.8016, 0.9484], ["Ca", 0.1159, 0.8621, 0.5928], ["O", 0.5043, 0.5868, 0.7731], ["O", 0.7511, 0.4412, 0.7202], ["O", 0.4279, 0.6574, 0.9053], ["O", 0.617, 0.6656, 0.6798], ["O", 0.1787, 0.9113, 0.4897], ["O", 0.635, 0.1602, 0.976], ["O", 0.9729, 0.0229, 0.7466], ["O", 0.2153, 0.4093, 0.6779], ["Zr", 0.4661, 0.5809, 0.6747], ["O", 0.2677, 0.2191, 0.6096], ["Zr", 0.9469, 0.7548, 0.8954], ["O", 0.9334, 0.2204, 0.8134], ["O", 0.9287, 0.7688, 0.8307], ["Ca", 0.2496, 0.7445, 0.9221], ["O", 0.8689, 0.3071, 0.6649], ["O", 0.8613, 0.5587, 0.8418], ["Ca", 0.1822, 0.5692, 0.7248], ["O", 0.877, 0.1998, 0.5943], ["Zr", 0.5687, 0.0038, 0.6611], ["O", 0.0451, 0.411, 0.8479], ["Ca", 0.796, 0.1535, 0.7674], ["O", 0.456, 0.4057, 0.8745], ["O", 0.8608, 0.5776, 0.6171], ["O", 0.9558, 0.1655, 0.9542], ["O", 0.3626, 0.0505, 0.5273], ["O", 0.7969, 0.2638, 0.4773], ["O", 0.1669, 0.147, 0.7906], ["O", 0.4615, 0.1311, 0.6409], ["O", 0.2823, 0.2284, 0.4772], ["O", 0.7661, 0.7636, 0.889], ["Ca", 0.7526, 0.5401, 0.9], ["Zr", 0.3396, 0.0631, 0.5986], ["O", 0.0654, 0.1455, 0.6718], ["O", 0.1736, 0.8886, 0.8217], ["O", 0.9195, 0.6056, 0.9263], ["Zr", 0.0154, 0.9987, 0.9424], ["O", 0.2593, 0.5219, 0.9403], ["O", 0.3055, 0.1702, 0.7261], ["O", 0.3991, 0.7203, 0.637], ["O", 0.8651, 0.6967, 0.6929], ["Ca", 0.3676, 0.2809, 0.6724], ["Zr", 0.3457, 0.2197, 0.7812], ["Ca", 0.0748, 0.1884, 0.5921], ["O", 0.5141, 0.7908, 0.5217], ["O", 0.2579, 0.9459, 0.636], ["O", 0.5788, 0.1075, 0.4494], ["O", 0.9747, 0.9505, 0.8888], ["Zr", 0.4477, 0.4846, 0.9242], ["Zr", 0.6062, 0.4569, 0.7582], ["O", 0.74, 0.6171, 0.7712], ["Zr", 0.4984, 0.6152, 0.5009], ["Zr", 0.8559, 0.3798, 0.8316], ["Ca", 0.3813, 0.5129, 0.8181], ["Ca", 0.0751, 0.4942, 0.9093], ["Ca", 0.4719, 0.2049, 0.4994], ["O", 0.878, 0.4298, 0.5467], ["O", 0.4151, 0.3553, 0.9725], ["O", 0.0595, 0.2751, 0.7363], ["Ca", 1.0, 0.8336, 0.7169], ["O", 0.1542, 0.63, 0.6036], ["O", 0.1843, 0.0191, 0.9466], ["O", 0.9321, 0.9053, 0.4527], ["O", 0.8777, 0.9209, 0.9789], ["O", 0.1051, 0.103, 0.4454], ["O", 0.1025, 0.655, 0.445], ["Ca", 0.6696, 0.3237, 0.6742], ["O", 0.2089, 0.4787, 0.5396], ["O", 0.4966, 0.94, 0.6028], ["O", 0.3959, 0.9008, 0.4463], ["O", 0.5345, 0.9108, 0.8758], ["O", 0.5136, 0.4255, 0.7044], ["O", 0.6193, 0.6354, 0.8562], ["Ca", 0.2389, 0.4258, 0.6059], ["Zr", 0.7496, 0.7109, 0.8234], ["Zr", 0.0847, 0.3139, 0.7956], ["O", 0.0083, 0.6832, 0.7592], ["O", 0.1399, 0.7306, 0.6793], ["O", 0.2167, 0.6417, 0.7945], ["Zr", 0.8736, 0.5611, 0.7337], ["O", 0.6638, 0.8451, 0.7976], ["O", 0.4853, 0.3387, 0.784], ["Zr", 0.3589, 0.8777, 0.5067], ["O", 0.3142, 0.6963, 0.4889], ["O", 0.8542, 0.7027, 0.4864], ["O", 0.4283, 0.4768, 0.4656], ["O", 0.4673, 0.9029, 0.6954], ["Zr", 0.2596, 0.8182, 0.7815], ["O", 0.6798, 0.3906, 0.6103], ["O", 0.6186, 0.4914, 0.9462], ["O", 0.6235, 0.5336, 0.5313], ["O", 0.0697, 0.7373, 0.5358], ["O", 0.4319, 0.1172, 0.8188], ["O", 0.3076, 0.8148, 0.5621], ["O", 0.5998, 0.7518, 0.9591], ["O", 0.9472, 0.7936, 0.6272], ["Zr", 0.5388, 0.4457, 0.5783], ["Zr", 0.0488, 0.3363, 0.6782], ["Zr", 0.0356, 0.6213, 0.8156], ["O", 0.2027, 0.9111, 0.7299], ["Zr", 0.5449, 0.9707, 0.8204], ["O", 0.7233, 0.9085, 0.6496], ["Ca", 0.799, 0.6162, 0.5489], ["O", 0.2527, 0.3702, 0.7949], ["O", 0.6025, 0.6296, 0.4484], ["O", 0.761, 0.3421, 0.8791], ["Zr", 0.1264, 0.1002, 0.7285], ["Zr", 0.017, 0.7746, 0.4811], ["O", 0.4341, 0.4641, 0.6289], ["O", 0.355, 0.832, 0.9738], ["Zr", 0.0164, 0.6344, 0.6427], ["O", 0.3579, 0.6753, 0.7126], ["Ca", 0.5546, 0.7616, 0.7457], ["Ca", 0.7729, 0.2408, 0.9349], ["Zr", 0.9333, 0.3269, 0.5037], ["Zr", 0.7596, 0.7366, 0.644], ["Zr", 0.5793, 0.7595, 0.9002], ["Ca", 0.5811, 0.2641, 0.8379], ["O", 0.7208, 0.3498, 0.7948], ["O", 0.4173, 0.5989, 0.5585], ["O", 0.4737, 0.3158, 0.5521], ["O", 0.6691, 0.0928, 0.8128], ["Zr", 0.3038, 0.8253, 0.6784], ["O", 0.6791, 0.1234, 0.6883], ["Zr", 0.86, 0.3699, 0.6054], ["Zr", 0.1798, 0.0913, 0.5054], ["O", 0.652, 0.7087, 0.5949]]}, "definitions": "The barrier for holes is the channel's valence edge less the insulator's, and that for electrons is the insulator's conduction edge less the channel's. By our own rule, the glass's valence edge passes over one filled level for every 20 anions, which in oxides usually puts it 0.2 to 0.7 eV under the highest, and with nitrogen can put it further. Its conduction edge passes over up to as many empty levels that are spread over fewer than ten atoms.", "run_times": ["r²SCAN and HSE06 on the channel's crystal in our DFT code (8 atoms): 85 s on 16 vCPUs (Intel Xeon).", "melt, quench and vibrations of the glass with PET-MAD, 6 runs (104 atoms): 931 to 984 s each on 4 vCPUs (Intel Xeon).", "r²SCAN relaxation of the glass in our DFT code, 6 runs (104 atoms): 106 to 472 s each on 16 vCPUs (AMD EPYC, Intel Xeon).", "levels of the glass in our DFT code, once with HSE06 and twice with dielectric-dependent PBE0, 6 runs (104 atoms): 231 to 384 s each on 16 vCPUs (AMD EPYC).", "melt and quench of the insulator on the channel with PET-MAD, 10 runs (230 atoms): 669 to 1,223 s each on 16 vCPUs (AMD EPYC, Intel Xeon).", "r²SCAN relaxation of the stack in our DFT code, 10 runs (230 atoms): 146 to 464 s each on 16 vCPUs (AMD EPYC, Intel Xeon)."]}